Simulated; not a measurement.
{"formula": "BaSrPd2Ga2", "space_group": "P-3m1", "property": "Bader charges", "method": {"name": "r²SCAN, with Bader's analysis of the density", "program": "our DFT code", "known_error": "In our tests on over 100 crystals, our DFT code's and VASP's mean charges of an element differed by 0.01 e in the median, and by about 0.3 e at most, in perchlorates, where our DFT code's match a calculation with all the electrons."}, "notes": ["A Bader charge is not an oxidation state: in a salt it's usually smaller, and in an alloy it also counts how the atoms share the space.", "Our own script averages the atoms' charges, and gives any maximum of the density on a bond between two like atoms of a non-metal or metalloid to those atoms.", "Electrons between the atoms, as in an electride, count as an atom's unless the density has a maximum there."], "values": {"mean_charges_e": {"Ba": 1.22, "Sr": 1.38, "Pd": -1.14, "Ga": -0.16}, "mean_basin_volumes_Å3": {"Ba": 28.5, "Sr": 19.9, "Pd": 29.8, "Ga": 23.5}}, "structure": {"cell": {"a": 4.385, "c": 9.301}, "sites": [["Ba", "1a", 0, 0, 0], ["Sr", "1b", 0, 0, 0.5], ["Pd", "2d", "1/3", "2/3", 0.2631], ["Ga", "2d", "1/3", "2/3", 0.7374]], "relaxed_in": "r²SCAN", "starting_structure": "a calculated one from the Alexandria database"}, "ground_state": {"method": "r²SCAN", "program": "our DFT code", "energy_above_hull_meV_per_atom": 55, "magnetic_order": "none"}, "run_times": {"this_property": ["Our DFT code, r²SCAN single point with Bader charges (6 atoms, 576 k-points): 12 s on 4 vCPUs (AMD EPYC)."]}}